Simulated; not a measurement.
{"formula": "CaPdUSe3", "space_group": "P2_1/m", "property": "electric field gradients and quadrupole couplings", "method": {"name": "r²SCAN", "program": "dft", "known_error": "In our tests on 74 crystals, none a known magnet or with a U, 83 quadrupole couplings lay typically 10% from the measured ones, but small ones can be far off, and in four salts with nearly degenerate d orbitals Fe's Mössbauer splittings were mostly 1.6 to 3 times too large."}, "notes": ["The gradients are for atoms at rest. Vzz is the tensor's principal value of largest size. A coupling is the size of eQVzz/h, for the isotope's tabulated quadrupole moment Q (Stone, IAEA, INDC(NDS)-0833, 2021). A site's number counts its element's sites in the structure's order.", "Spin–orbit coupling is left out, which can move the gradients at and beside U. In our tests it moved some heavy elements' by next to nothing, and Bi's in Bi₂Se₃ by over half.", "The gradients are those of the magnetic state, whose order, uneven filling of the orbitals or slight distortion can give a site a gradient or an asymmetry that the structure's symmetry forbids. Where it makes a site's atoms differ, the largest is given. An NQR line leaves out the hyperfine field of that order, which would split it.", "The remaining notes are on the crystal's structure and ground state.", "A partly filled 5f shell has several states in r²SCAN, and a calculation can end in one that is up to 0.1 eV per atom above the lowest, with another gap and another ranking of the magnetic orders. In our tests, r²SCAN's volumes for metals with moments on uranium ran from 4% too small to 7% too large.", "DFT can miss strong correlation in the 5f bands of uranium, so the real states at the Fermi level may be quite different.", "r²SCAN can give a metal moments that are too large, or that the real one lacks, and can choose the wrong order."], "caution": "Some of these results are doubtful; see the notes after them.", "structure": {"cell": {"a": 7.807, "b": 4.053, "c": 9.755, "beta": 106.73}, "sites": [["Ca", "2e", 0.2531, 0.25, 0.2937], ["Pd", "2e", 0.1196, 0.25, 0.5565], ["U", "2e", 0.7, 0.25, 0.1771], ["Se", "2e", 0.0437, 0.25, 0.8179], ["Se", "2e", 0.5825, 0.25, 0.8628], ["Se", "2e", 0.6946, 0.25, 0.4634]], "relaxed_in": "r²SCAN", "starting_structure": "a calculated one from the Alexandria database"}, "values": {"sites": {"Ca": {"Vzz_1e21_V_per_m2": 1.35, "asymmetry": 0.45, "Vzz_axis": "at 46° to its shortest bond (to Se)", "isotope": "43Ca", "quadrupole_coupling_size_MHz": 1.33, "highest_NQR_line_MHz": 0.279}, "Pd": {"Vzz_1e21_V_per_m2": null}, "U": {"Vzz_1e21_V_per_m2": null}, "Se1": {"Vzz_1e21_V_per_m2": 7.71, "asymmetry": 0.11}, "Se2": {"Vzz_1e21_V_per_m2": 1.6, "asymmetry": 0.67}, "Se3": {"Vzz_1e21_V_per_m2": -15.7, "asymmetry": 0.45}}}, "ground_state": {"method": "r²SCAN", "program": "dft", "energy_above_hull_meV_per_atom": 63, "magnetic_order": "ferromagnetic", "kind_of_order_is_decided_in_this_method": false}, "notes_on_the_results": {"notes": ["In 10²¹ V/m², Vzz comes out as +4.45 (asymmetry 0.50) at Pd. That isn't given as a value, since it's what is left of large parts that cancel, on which our codes have disagreed.", "In 10²¹ V/m², Vzz comes out as +7.56 (asymmetry 0.08) at U. That isn't given as a value, since the f shell may be partly filled, and this calculation can't be relied on for which of its orbitals are filled.", "At Se1, Se2 and Se3, a coarser mesh of k-points may change the gradient by up to a quarter, or by 0.04 × 10²¹ V/m² where it is small.", "The remaining notes are on the crystal's structure and ground state.", "The ground state's moments on uranium are the spins alone, without the orbital moments that spin–orbit coupling brings. The real moments on uranium, and their order, may be quite different, and in many such metals they vanish.", "The magnetic order is undecided, since an order that lay near or below parallel spins in rougher runs has no final run on this structure.", "A distortion to a lower symmetry strains the crystal by up to 0.5% and shifts atoms by up to 0.03 Å, which is averaged out in the structure that is given."]}, "run_times": {"this_property": ["r²SCAN single point with electric field gradients, with its SCF unconverged, 3 runs (24 atoms, spin-polarised): from 24 min (160 k-points) to 2.1 h (336 k-points) on 16 vCPUs (Intel Xeon), summing to 3.0 h.", "r²SCAN single point with electric field gradients (24 atoms, 336 k-points, spin-polarised): 3.8 h on 16 vCPUs (Intel Xeon).", "r²SCAN single point with electric field gradients (24 atoms, 160 k-points, spin-polarised): 22 min on 32 vCPUs (AMD EPYC).", "Together these used 120 vCPU-hours."]}}